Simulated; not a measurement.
{"formula": "Ca2PdZn4Si3", "space_group": "P-4m2", "property": "band gap", "method": {"name": "HSE06, without phonons or spin–orbit coupling", "program": "dft", "known_error": "In our tests HSE06 closed several narrow gaps, of up to 0.3 eV, and an optical one of 0.75 eV. A zero can also be false where the real crystal has a lower symmetry."}, "values": {"band_gap_eV": 0.0}, "structure": {"cell": {"a": 4.08, "c": 10.662}, "sites": [["Ca", "2g", 0, 0.5, 0.2492], ["Pd", "1a", 0, 0, 0], ["Zn", "1c", 0.5, 0.5, 0.5], ["Zn", "1d", 0, 0, 0.5], ["Zn", "2g", 0, 0.5, 0.8615], ["Si", "1b", 0.5, 0.5, 0], ["Si", "2g", 0, 0.5, 0.6371]], "relaxed_in": "r²SCAN", "starting_structure": "a calculated one from the Alexandria database"}, "ground_state": {"method": "r²SCAN", "program": "dft", "energy_above_hull_meV_per_atom": 81, "band_gap_eV": 0.0, "magnetic_order": "none"}, "run_times": {"this_property": ["HSE06 single point with band energies (10 atoms, 147 k-points, bands at 9 k-points): 20 s on 16 vCPUs (AMD EPYC)."]}}